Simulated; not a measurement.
{"formula": "Na3Co(AsO4)(CO3)", "space_group": "P2_1", "property": "refractive index and optical absorption", "method": {"name": "r²SCAN+U by independent particles, moved to HSE06's gap, without excitons, local fields, phonons or spin–orbit coupling", "program": "dft", "known_error": "We have no test on magnets, and in our tests on 54 other crystals with direct gaps over 1.2 eV, it missed the refractive index measured below the gap by 3% on average."}, "notes": ["In a magnet one shift for all transitions is crude, and those within an ion's own shell, which colour many such crystals, are missing.", "The onsets share the error of HSE06's gap. In our tests on 44 magnetic insulators of 3d metals, HSE06 missed the measured gap, mostly an edge of absorption, by 0.7 eV on average, and was usually too wide.", "The remaining notes are on the crystal's structure and ground state.", "In our tests on oxides, the gap in r²SCAN with a U missed measured ones by 0.5 eV on average, and was about as often too wide as too narrow.", "r²SCAN+U can choose the wrong magnetic order, or give one to a crystal that really has none.", "With a U, an order of the d orbitals can distort a crystal far more than it really does."], "caution": "Some of these results are doubtful; see the notes after them.", "structure": {"cell": {"a": 5.132, "b": 6.751, "c": 9.067, "beta": 90.31}, "sites": [["Na", "2a", 0.2283, 0, 0.0799], ["Na", "2a", 0.2468, 0.7497, 0.7457], ["Na", "2a", 0.2479, 0.2492, 0.7461], ["Co", "2a", 0.2126, 0.5031, 0.3511], ["C", "2a", 0.2761, 0.4999, 0.0586], ["As", "2a", 0.3059, 0.9999, 0.4147], ["O", "2a", 0.0563, 0.503, 0.1278], ["O", "2a", 0.1686, 0.9986, 0.5824], ["O", "2a", 0.2221, 0.1967, 0.3092], ["O", "2a", 0.2265, 0.8031, 0.3073], ["O", "2a", 0.2779, 0.4996, 0.9168], ["O", "2a", 0.3655, 0.4987, 0.5597], ["O", "2a", 0.4898, 0.4968, 0.1329]], "relaxed_in": "r²SCAN+U (U = 2.3 eV on Co)", "starting_structure": "a calculated one from the Materials Project"}, "values": {"refractive_index_at_long_wavelengths": 1.65, "electronic_permittivity": 2.72, "refractive_index_at_589_nm": 1.67, "refractive_index_at_589_nm_by_polarisation": {"along b": 1.63, "at 4° from a": 1.67, "nearly perpendicular to the ab plane": 1.71}, "birefringence_at_long_wavelengths": 0.077, "birefringence_at_589_nm": 0.08, "abbe_number": 45, "onset_of_direct_absorption_at_1_per_μm_eV": 4.61, "onset_above_band_gap_eV": 0.05, "onset_of_direct_absorption_at_10_per_μm_eV": 6.14, "direct_absorption_at_589_nm_per_μm": 0, "efficiency_of_an_ideal_solar_cell_0.5_μm_thick_by_direct_absorption_percent": 0.0}, "ground_state": {"method": "r²SCAN+U", "program": "dft", "energy_above_hull_meV_per_atom": 0, "magnetic_order": "antiferromagnetic"}, "notes_on_the_results": {"notes": ["Every transition is moved up by 0.91 eV, which makes the least direct gap 4.59 eV, as in HSE06. The band gap in HSE06 is 4.57 eV, and without phonons nothing is absorbed between the two.", "The transition across r²SCAN+U's least direct gap is weak: its Kane energy 2|p|²/m is 0.02 eV, as a mean over polarisations. The first transition at that point whose mean Kane energy is 1 eV or more lies 1.37 eV higher.", "Some polarisation reaches 1 per μm at 4.59 eV, but from 4.93 to 5.12 eV none does, and only at 5.27 eV do they all. The first polarisation lies at 41° from a and the last at 16° from a, 25° apart. In between, the strongest absorption falls back to 0.65 per μm, at 5.01 eV.", "Up to 12 eV, the mean ε₂, smoothed by 0.1 eV, has a peak of 3.2 at 8.8 eV.", "A weaker band lies below the main absorption, and the onset at 1 per μm may be either's.", "The remaining notes are on the crystal's structure and ground state.", "The crystal's structure is within 0.1 Å of space group P2_1/m.", "The crystal's relaxation began in space group P2_1/m with 26 atoms in the primitive cell, and didn't keep that symmetry."]}, "run_times": {"this_property": ["HSE06 single point with band energies (52 atoms, 8 k-points, bands at 5 k-points, spin-polarised): 4.9 min on 32 vCPUs (Intel Xeon).", "r²SCAN+U single point with independent-particle optics (52 atoms, 60 k-points, 30-point k-mesh for the optics, 371 bands, k·p interpolation between the k-points, spin-polarised): 7.4 min on 16 vCPUs (Intel Xeon).", "r²SCAN+U single point with independent-particle optics (52 atoms, 60 k-points, 1 k-point for the optics, 104 empty bands, spin-polarised): 10 min on 16 vCPUs (Intel Xeon).", "Together these used 7.4 vCPU-hours."]}}